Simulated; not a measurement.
{"formula": "Ho(OH)2Cl", "space_group": "P2_1/m", "property": "band gap", "method": {"name": "HSE06, without phonons or spin–orbit coupling", "program": "our DFT code"}, "notes": ["Real 4f levels can lie within the gap, and absorb light below it.", "The remaining notes are on the crystal's structure and ground state.", "Ho is calculated as trivalent, with its 4f electrons held in the core, so their moment and levels are left out. Its PAW file is pslibrary's, regenerated with an added f projector that was set by agreement with VASP."], "structure": {"cell": {"a": 6.112, "b": 3.578, "c": 6.561, "beta": 106.97}, "sites": [["Ho", "2e", 0.2132, 0.25, 0.3863], ["O", "2e", 0.0506, 0.25, 0.6614], ["O", "2e", 0.6039, 0.25, 0.4095], ["H", "2e", 0.1496, 0.25, 0.8067], ["H", "2e", 0.6236, 0.25, 0.2683], ["Cl", "2e", 0.7321, 0.25, 0.9297]], "relaxed_in": "r²SCAN+rVV10", "starting_structure": "a measured one from the Crystallography Open Database"}, "values": {"band_gap_eV": 6.23, "gap_type": "direct", "valence_top_at": "Γ", "conduction_bottom_at": "Γ", "least_direct_gap_eV": 6.23}, "ground_state": {"method": "r²SCAN+rVV10", "program": "our DFT code", "energy_above_hull_meV_per_atom": 0, "band_gap_eV": 5.24, "magnetic_order_without_4f_moments": "none"}, "notes_on_the_results": {"on_the_method": {"known_error": "In our tests on 19 crystals other than halides to which it gave over 6 eV, HSE06 missed the measured gap, mostly an edge of absorption, by 0.65 eV on average, and was usually too narrow."}}, "run_times": {"this_property": ["Our DFT code, HSE06 single point with band energies (12 atoms, 48 k-points, bands at 2 k-points): 36 s on 16 vCPUs (AMD EPYC)."]}}